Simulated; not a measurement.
{"layers_of": "RuCp", "formula": "RuC5H5", "series": "Only the coverage changes.", "abbreviations": {"Cp": "cyclopentadienyl, C5H5"}, "face": "RuAl(100)", "about": "Part of a network of reactions for the thermal atomic layer deposition of RuAl on itself. The slab was cut from the crystal at rev-vdW-DF2's lattice (a = 2.993 Å), and is 8.8 Å thick, with its lowest 57% of atoms held and Al outermost. In rev-vdW-DF2 it had the lowest surface energy of 8 endings of 5 low-index faces that aren't polar, each in its smallest cell, at chemical potentials midway between those of the film's equilibria with its two neighbouring solids. In rev-vdW-DF2's tests of this slab with Cl, CO and an adatom, a finer k-mesh than the energies' moved an energy of adsorption by up to 0.02 eV (0.9%), a wider cell (where the site was the same) by 0.02 eV (0.9%), and more held layers by 0.02 eV (1.2%), where the percentages are of those energies' mean size.", "method": "Plane-wave PAW DFT in our DFT code. rev-vdW-DF2 made the structures and vibrations, from starts that learned potentials proposed, and r²SCAN+rVV10, optB88-vdW and RPBE are single points on those structures. optB88-vdW is close kin to rev-vdW-DF2, so their agreement shows little. RPBE has no dispersion, so it binds large fragments too weakly, to the slab and to each other. A star marks what is adsorbed. Energies are electronic, with no zero-point energy unless they say so. PET-MAD ran with D3 dispersion. The slab is Al48Ru36, with its lowest 48 atoms held, in a cell of 1.07 nm² by 27.5 Å, with a dipole correction. Its k-mesh is 2×2 shifted for structures and 3×3 for energies, which are extrapolated from a Gaussian smearing of 0.2 eV. Each energy had a search for lower electronic states. rev-vdW-DF2's also tested for a magnet, and the other methods have spin only where it found one. Each layer is the lowest that was found with every copy whole and touching the slab, and with no atom of the slab over about 1.8 Å from its site. It has to repeat with the cell, so an order that doesn't fit is missed. Copies may not come within bonding distance, of about 1.25 single bonds, except by metal, Si or B atoms, or as bare P. Nothing here tests a layer against breaking up, or against a compound of the film. The cell holds only a few copies, and some counts can't pack evenly in it. So where the binding jumps, and by how much, depends on the cell as well as on the ligand. ", "known_errors": ["Against 9 binding energies of H, O and small molecules on Ru, Rh and Ir, derived from measurements, the mean absolute error was 0.33 eV (29% of the mean size) in rev-vdW-DF2, 0.49 (43%) in r²SCAN+rVV10, 0.33 (29%) in optB88-vdW and 0.29 (25%) in RPBE. In rev-vdW-DF2, all of them were too strong. RPBE's error is mostly that of NH₃ and two alkanes, which it binds too weakly or not at all. In rev-vdW-DF2, 7 differences between them of over 0.2 eV (0.61 on average) were 25% off, and 100% had the right sign. So rev-vdW-DF2 missed our pass mark (0.2 eV and 25%, with differences under 50% off and 85% right in sign). Trends between faces are barely tested. No measured case had a halogen, a precursor or a large ligand, or was on Mo or a compound.", "Against the 7 densest layers seen in vacuum on Ru and Rh, the mean absolute error was 0.10 of a layer (17% of the mean size) in rev-vdW-DF2, 0.14 (23%) in r²SCAN+rVV10, 0.10 (17%) in optB88-vdW and 0.08 (14%) in RPBE. Ours end where one more molecule binds by under 30 kT, partly at assumed temperatures, and Cl's and Br's were 56% and 31% too dense in rev-vdW-DF2, though slow sticking may limit the measured ones. Against 2 measured falls of binding with coverage on Ru, the mean absolute error was 0.18 eV (41% of the mean size) in rev-vdW-DF2, 0.15 (34%) in r²SCAN+rVV10, 0.18 (40%) in optB88-vdW and 0.07 (16%) in RPBE. So rev-vdW-DF2 met our pass mark (20% in the layers, and 0.2 eV and 50% in the falls). No measured case was of a large ligand, or on Mo or a compound.", "For 42 random fragments and faces, a search twice as long from another seed differed by 0.010 eV a copy on average over 216 counts (4% of their mean change with coverage), and 0.24 at worst, where no atom of the slab had moved by over 0.8 Å. Where one had, it was 0.037 eV a copy on average over 69 counts (11% of their mean change with coverage), and 0.23 at worst.", "In 54 random cases with no spin in the narrower cells, VASP's r²SCAN+rVV10 gave the changes in a copy's mean energy with coverage within 0.011 eV of this program's on average (2.4% of their mean size), and 0.05 eV at worst."], "search": "At each count the learned potential PET-MAD began 80 to 96 relaxations, of ordered and random arrangements and of changes to the lowest. Another learned potential also ranked the lowest, with short anneals. DFT relaxed up to 4 of each count, and a lower one may exist.", "reaction": "Ru(solid) + 5 CH4(g) → Ru(Cp)* + 7.5 H2(g)", "how_to_read": "A further copy's energy is the mean for those added since the row before. Structures have z from the clean slab's highest atom, and leave out H. Distances between copies leave out H.", "clean_face_in_rev-vdW-DF2": {"sides_Å": [[10.79, 0.0], [-4.15, 9.96]], "repeats_of_its_smallest_cell": 12, "work_function_eV": 3.36, "highest_atoms_Å": "Ru 2.91 7.06 -1.26; Ru 5.40 5.40 -1.26; Ru 7.89 3.74 -1.26; Ru -1.25 6.23 -1.26; Ru 1.25 4.57 -1.26; Ru 3.74 2.91 -1.26; Ru 6.23 1.25 -1.26; Ru 4.57 9.55 -1.26; Ru -0.42 2.08 -1.26; Ru 2.08 0.42 -1.26; Ru 0.42 8.72 -1.26; Ru 7.06 7.89 -1.26; Al 2.49 9.13 0.00; Al 4.98 7.47 0.00; Al 7.47 5.81 0.00; Al -1.66 8.30 0.00; Al 0.83 6.64 0.00; Al 3.32 4.98 0.00; Al 5.81 3.32 0.00; Al 8.30 1.66 0.00; Al -0.83 4.15 0.00; Al 1.66 2.49 0.00; Al 4.15 0.83 0.00; Al 0.00 0.00 0.00"}, "layers": [{"copies": 1, "per_nm²": 0.9, "each_further_copy_eV": {"rev-vdW-DF2": 4.78, "r²SCAN+rVV10": 5.6, "optB88-vdW": 4.68, "RPBE": 5.67, "range": "0.99 eV, 19% of their mean size (0.92 eV without RPBE)", "signs": "agree"}, "in_rev-vdW-DF2": {"copies_by_their_bonds": {"Ru to 4 Al and 1 Ru": 1}, "bonds_to_the_slab_Å": {"Ru–Al": "2.50 to 2.51", "Ru–Ru": "2.94"}, "mean_bader_charge_e": -1.83, "work_function_eV": 3.57, "largest_move_of_a_slab_atom_Å": 0.15, "structure_Å": "Ru 4.57 9.54 1.57; C 3.88 10.58 3.46; C 3.28 9.28 3.43; C 4.33 8.31 3.44; C 5.59 9.00 3.49; C 5.31 10.41 3.49"}}, {"copies": 2, "per_nm²": 1.9, "each_further_copy_eV": {"rev-vdW-DF2": 4.66, "r²SCAN+rVV10": 5.44, "optB88-vdW": 4.54, "RPBE": 5.75, "range": "1.21 eV, 24% of their mean size (0.90 eV without RPBE)", "signs": "agree"}, "mean_of_all_copies_eV": {"rev-vdW-DF2": 4.72, "r²SCAN+rVV10": 5.52, "optB88-vdW": 4.61, "RPBE": 5.71}, "in_rev-vdW-DF2": {"copies_by_their_bonds": {"Ru to 4 Al and 1 Ru": 2}, "bonds_to_the_slab_Å": {"Ru–Al": "2.50 to 2.53", "Ru–Ru": "2.95"}, "to_the_nearest_other_copy_Å": "3.81", "mean_bader_charge_e": -1.81, "work_function_eV": 3.73, "largest_move_of_a_slab_atom_Å": 0.17, "structure_Å": "Ru 1.24 4.60 1.58; C 0.52 3.97 3.60; C 1.94 3.77 3.56; C 2.56 5.05 3.37; C 1.53 6.04 3.29; C 0.27 5.38 3.44; Ru 4.60 9.56 1.58; C 3.56 9.89 3.55; C 4.28 8.65 3.60; C 5.68 8.96 3.44; C 5.81 10.38 3.29; C 4.49 10.95 3.36"}}, {"copies": 3, "per_nm²": 2.8, "each_further_copy_eV": {"rev-vdW-DF2": 4.7, "r²SCAN+rVV10": 5.52, "optB88-vdW": 4.55, "RPBE": 5.91, "range": "1.36 eV, 26% of their mean size (0.97 eV without RPBE)", "signs": "agree"}, "mean_of_all_copies_eV": {"rev-vdW-DF2": 4.71, "r²SCAN+rVV10": 5.52, "optB88-vdW": 4.59, "RPBE": 5.78}, "in_rev-vdW-DF2": {"copies_by_their_bonds": {"Ru to 4 Al and 1 Ru": 3}, "bonds_to_the_slab_Å": {"Ru–Al": "2.52 to 2.53", "Ru–Ru": "2.93"}, "to_the_nearest_other_copy_Å": "3.88", "mean_bader_charge_e": -1.76, "work_function_eV": 3.86, "largest_move_of_a_slab_atom_Å": 0.16, "structure_Å": "Ru -1.26 6.24 1.57; C -2.70 6.38 3.30; C -1.83 5.26 3.51; C -0.49 5.76 3.62; C -0.54 7.19 3.48; C -1.91 7.57 3.28; Ru 3.72 2.92 1.57; C 2.27 3.07 3.30; C 3.14 1.94 3.51; C 4.48 2.43 3.62; C 4.45 3.86 3.48; C 3.08 4.25 3.29; Ru 4.55 9.56 1.57; C 3.11 9.69 3.31; C 3.99 8.58 3.51; C 5.32 9.09 3.62; C 5.27 10.51 3.48; C 3.90 10.89 3.28"}}, {"copies": 4, "per_nm²": 3.7, "each_further_copy_eV": {"rev-vdW-DF2": 5.97, "r²SCAN+rVV10": 6.36, "optB88-vdW": 5.99, "RPBE": 8.22, "range": "2.25 eV, 34% of their mean size (0.39 eV without RPBE)", "signs": "agree"}, "mean_of_all_copies_eV": {"rev-vdW-DF2": 5.03, "r²SCAN+rVV10": 5.73, "optB88-vdW": 4.94, "RPBE": 6.39}, "in_rev-vdW-DF2": {"copies_by_their_bonds": {"Ru to 4 Al and 1 Ru": 4}, "bonds_to_the_slab_Å": {"Ru–Al": "2.50 to 2.71", "Ru–Ru": "3.07 to 3.08"}, "to_the_nearest_other_copy_Å": "2.99", "contacts_of_bonding_length_between_copies": {"Ru–Ru": 2}, "mean_bader_charge_e": -1.34, "work_function_eV": 3.47, "largest_move_of_a_slab_atom_Å": 0.18, "structure_Å": "Ru 10.21 1.87 1.72; C 11.11 0.11 2.77; C 11.48 1.28 3.52; C 10.29 1.88 4.00; C 9.18 1.09 3.56; C 9.68 -0.01 2.82; Ru 0.57 8.90 1.71; C 1.02 10.80 2.83; C -0.40 10.62 2.76; C -0.74 9.44 3.50; C 0.46 8.88 3.99; C 1.55 9.71 3.57; Ru 8.05 3.94 1.72; C 7.15 5.70 2.77; C 6.78 4.53 3.52; C 7.97 3.93 4.00; C 9.08 4.72 3.56; C 8.58 5.82 2.82; Ru 2.75 6.87 1.71; C 2.86 6.89 3.99; C 1.77 6.06 3.57; C 2.30 4.97 2.83; C 3.72 5.15 2.76; C 4.06 6.34 3.50"}}, {"copies": 5, "per_nm²": 4.7, "each_further_copy_eV": {"rev-vdW-DF2": 9.11, "r²SCAN+rVV10": 9.97, "optB88-vdW": 8.92, "RPBE": 11.13, "range": "2.21 eV, 23% of their mean size (1.05 eV without RPBE)", "signs": "agree"}, "mean_of_all_copies_eV": {"rev-vdW-DF2": 5.84, "r²SCAN+rVV10": 6.58, "optB88-vdW": 5.74, "RPBE": 7.34}, "in_rev-vdW-DF2": {"copies_by_their_bonds": {"Ru to 4 Al and 1 Ru": 4, "C to 1 Al; Ru to 4 Al and 1 Ru": 1}, "bonds_to_the_slab_Å": {"C–Al": "2.50", "Ru–Al": "2.47 to 2.63", "Ru–Ru": "2.95 to 3.05"}, "to_the_nearest_other_copy_Å": "2.16 to 3.03", "contacts_of_bonding_length_between_copies": {"Ru–Ru": 4, "H–Ru": 1, "C–Ru": 2}, "mean_bader_charge_e": -1.31, "work_function_eV": 4.07, "largest_move_of_a_slab_atom_Å": 0.22, "structure_Å": "Ru -0.43 2.08 1.65; C 0.64 0.38 2.43; C 1.48 1.55 2.54; C 0.88 2.41 3.52; C -0.29 1.78 4.00; C -0.48 0.56 3.32; Ru 5.38 5.50 1.69; C 4.48 7.51 3.20; C 4.38 7.42 4.63; C 5.67 7.51 5.18; C 6.60 7.68 4.14; C 5.90 7.62 2.91; Ru 0.47 8.77 1.67; C 1.52 9.82 3.35; C 0.23 10.41 3.22; C -0.74 9.38 3.49; C -0.04 8.18 3.77; C 1.36 8.45 3.71; Ru 2.96 6.90 1.59; C 1.73 5.46 4.44; C 2.24 5.22 3.11; C 3.38 4.33 3.30; C 3.58 4.15 4.67; C 2.54 4.84 5.36; Ru 7.90 3.70 1.65; C 7.82 2.92 3.71; C 8.69 4.06 3.67; C 7.89 5.18 3.36; C 6.47 4.84 3.44; C 6.51 3.38 3.45"}}], "denser_layers": "With 6 copies PET-MAD's relaxations left no such layer: two copies came within bonding distance (60 starts); a copy rose out of contact with the slab (4 starts). DFT didn't try that count. Beyond 4 in the cell further copies bind over 3.5 eV more weakly than a lone one in rev-vdW-DF2, so those rows are forced packings. A real layer may saturate well before that.", "lower_structures": ["In rev-vdW-DF2, with 5 in the cell, a start in which a copy broke up ended 1.71 eV a cell lower, so that layer is at best metastable."], "whether_the_methods_agree_on_further_copies": {"margin_eV": 0.05, "on_each_member's_sign": {"agree": 5, "disagree": 0}, "on_each_pair's_order": {"agree": 7, "disagree": 2, "too_close_to_tell": 1}}, "run_times": ["a search for a fragment's layers with the learned potential PET-MAD (150 atoms): 2,960 s on 16 vCPUs (Intel Xeon).", "anneals by molecular dynamics, and relaxations with a learned potential, and not DFT, 5 runs (95 to 139 atoms): 45 to 102 s each on one shared H100.", "relaxations with a learned potential, and not DFT, 5 runs (95 to 139 atoms): 1 to 2 s each on one shared H100.", "rev-vdW-DF2 relaxation of a slab in our DFT code, 18 runs (84 to 139 atoms): 28 to 999 s each on 16 vCPUs (AMD EPYC).", "rev-vdW-DF2 single point on a slab in our DFT code, with a search for lower electronic states, 7 runs (84 to 139 atoms): 16 to 340 s each on 16 vCPUs (AMD EPYC).", "r²SCAN+rVV10 single point on a slab in our DFT code, with a search for lower electronic states, 6 runs (84 to 139 atoms): 105 to 244 s each on 16 vCPUs (AMD EPYC).", "optB88-vdW single point on a slab in our DFT code, with a search for lower electronic states, 6 runs (84 to 139 atoms): 30 to 58 s each on 16 vCPUs (AMD EPYC).", "RPBE single point on a slab in our DFT code, with a search for lower electronic states, 6 runs (84 to 139 atoms): 25 to 76 s each on 16 vCPUs (AMD EPYC, Intel Xeon)."]}